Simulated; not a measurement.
{"film": "amorphous Hf₂Si₂O₅N₂", "guest": "Ru", "charge": "0", "method": "Plane-wave PAW DFT in our DFT code, at Γ, in fixed periodic cells with one added atom of the guest. Many starts were proposed by a learned potential, and r²SCAN found every structure here, with a cutoff of 330 eV, coarse grids and a held total spin. Energies are single points at those structures, with a free spin and the program's search for lower electronic states, in r²SCAN, r²SCAN+rVV10 and PBEsol at 570 eV, and in HSE06 and DD-PBE0 at 510 eV. (The cutoffs are smooth, and the program's warnings quote their upper ends, 10% higher.) Another method may prefer another site, spin or path than r²SCAN's. DD-PBE0 is PBE0 with 1/ε∞ of exact exchange, here 0.27. A full shell with a wide gap was tested for a magnetic state only in r²SCAN. There is no spin–orbit coupling, and no thermal or zero-point term. A cell's highest filled and lowest empty Kohn–Sham levels are given where they lie at the guest, shifted for its images, which can put them outside the gap.", "cells": "The film is modelled by 6 periodic cells, with no surface, which were chosen from 12 for a low energy, a wide gap and few dangling bonds. First the learned potential PET-MAD-S 1.6 quenched them from the melt at a median rate of about 70 K/ps, with springs to keep hot anions from pairing. r²SCAN, in an earlier build of our DFT code, then aged each by keeping whichever of over 100 local disturbances lowered it, and r²SCAN+rVV10 relaxed it to zero stress. This record uses 2 of them.", "check_against_measurements": "This film and charge haven't been checked. In the method's main check, which it missed, singly charged ions' barriers in SiO₂ and As₂Se₃ were about a quarter too low. Six looser comparisons were from 56% too low to 31% too high, and four disputed or doubtful measurements were missed by factors of 2 to 9.", "known_errors": "Cells' barriers scatter by a median 21% of their mean. A missed chain leaves a barrier too high, and a missed site too low. Searched twice as hard from another seed, 11 barriers under 2.8 eV moved by a mean of 7% (37% at worst). Higher ones are usually too high: 11 moved by a mean of 12% (39% at worst), mostly downwards. The RPA, at r²SCAN's structures, differed from 113 full shells' barriers by a mean of 4%, and VASP's r²SCAN from 14 barriers by 1%. In cells four times as large, 9 barriers at charge +1 moved by a mean of 1.4%, and 3 other saddles weren't found again. Real films have rarer and deeper traps, and other defects, than a few small cells do.", "film_alone": {"atoms_in_a_cell": {"Hf": 20, "N": 20, "O": 50, "Si": 20}, "density_g_per_cm3": 6.31, "r²SCAN_permittivity_at_Γ_as_a_median_of_three_cells": {"static": 11.9, "optical": 3.76}, "gap_at_Γ_eV": {"r²SCAN": 3.48, "r²SCAN+rVV10": 3.44, "PBEsol": 3.03, "HSE06": 4.38, "DD-PBE0": 5.3}}, "definitions": "A cell's barrier is the highest top on the lowest chain of hops found that takes the guest from its lowest site to a site at least 10 Å away, and counts from the lowest site. The search, in r²SCAN, pulled the guest from the low sites in many directions, ran elastic bands between some of them, converged the saddles that mattered, and relaxed to both sides of each. The other methods were run only at the first site and r²SCAN's one or two highest tops, so they can miss their own highest. It's that atom's own barrier, with no field and no other defect. The charge is the whole cell's, and the barrier has no correction for its images. The film's strain energy is that of its atoms as they stand, with the guest taken away, over the untouched film. Its lasting change compares the last site with the first, each emptied and relaxed. Two of the film's atoms count as bonded up to 0.33 Å over their covalent radii's sum, unless both are Si, Ge, B or P and they share two or more N, O or C neighbours. A bond is listed as broken or made only if their distance also changes by over 0.5 Å, and a metal's contacts with metals, Si or Ge aren't listed.", "this_charge's_mean_energy_over_the_stablest_at_mid-gap_eV": {"r²SCAN": 0.17, "HSE06": 0.33}, "methods_spread_percent_of_r²SCAN's": 7, "methods_agree_on_the_cells'_order": true, "rates": {"about": "log₁₀ of the rate a second of such a move, from each method's mean barrier, with an assumed prefactor of 10¹³ a second, no field, and the film and the charge unchanged. An error of 0.2 eV is 1.5 powers of ten at 400 °C.", "100 °C": {"r²SCAN": -20.9, "r²SCAN+rVV10": -20.8, "PBEsol": -18.7, "HSE06": -21.0, "DD-PBE0": -21.2, "r²SCAN's_slowest_and_fastest_cells": [-21.5, -20.2]}, "400 °C": {"r²SCAN": -5.8, "r²SCAN+rVV10": -5.7, "PBEsol": -4.6, "HSE06": -5.9, "DD-PBE0": -5.9, "r²SCAN's_slowest_and_fastest_cells": [-6.1, -5.4]}}, "by_cell": {"cell 1": {"search": "18 paths that a learned potential proposed, 475 pulls and 46 bands met 247 sites and 81 converged saddles, in 22,549 force calls, of which the last 4,843 gained little or nothing.", "r²SCAN": {"first_site": {"film's_bonds_changed": "none", "guest's_Bader_charge_e": 0.25, "cell's_moment_μB": 0, "highest_filled_level": {"over_the_film's_valence_edge_eV": 1.27, "share_on_the_guest": 0.72}, "lowest_empty_level": {"over_the_film's_valence_edge_eV": 3.21, "share_on_the_guest": 0.52}, "film's_strain_energy_eV": 1.89}, "highest_top": {"distance_from_the_lowest_site_Å": 9.8, "film's_bonds_changed_since_then": {"broken": {"Hf–N": 1, "Hf–O": 3}, "made": {"Hf–N": 1, "Hf–O": 1}}, "guest's_Bader_charge_e": 0.08, "cell's_moment_μB": 0.0, "guest's_Hirshfeld_moment_μB": 0.06, "highest_filled_level": {"over_the_film's_valence_edge_eV": 1.6, "share_on_the_guest": 0.49}, "lowest_empty_level": {"over_the_film's_valence_edge_eV": 2.56, "share_on_the_guest": 0.41}, "film's_strain_energy_eV": 2.56}, "hops": [{"top_eV": 1.75, "neighbours_at_the_top_Å": "O 2.03, O 2.06, O 2.20, Hf 2.52, Hf 2.54", "next_site_eV": 0.84, "neighbours_there_Å": "O 2.03, O 2.12, N 2.12, O 2.14, Hf 2.44", "guest_moves_Å": 2.2, "film's_largest_move_Å": 0.6, "lesser_sites_passed": 1}, {"top_eV": 2.19, "neighbours_at_the_top_Å": "N 2.15, O 2.18, O 2.26, N 2.35, Hf 2.48, Hf 2.79", "next_site_eV": 0.4, "neighbours_there_Å": "O 2.04, N 2.06, N 2.16, Si 2.23, O 2.65, Hf 2.68", "guest_moves_Å": 2.4, "film's_largest_move_Å": 1.0, "lesser_sites_passed": 2}, {"top_eV": 2.32, "top_is": "the highest point of a pull or a band, as no saddle converged", "neighbours_at_the_top_Å": "N 2.02, O 2.08, O 2.09, Si 2.23", "next_site_eV": 1.05, "neighbours_there_Å": "O 2.00, O 2.06, N 2.14, Si 2.21, O 2.46, Hf 2.59", "guest_moves_Å": 2.2, "film's_largest_move_Å": 0.7}, {"top_eV": 2.17, "neighbours_at_the_top_Å": "O 2.04, O 2.10, O 2.21, N 2.48, O 2.64, Si 2.77", "next_site_eV": 0.71, "guest_moves_Å": 3.0, "film's_largest_move_Å": 0.9, "lesser_sites_passed": 3}, {"top_eV": 1.97, "neighbours_at_the_top_Å": "O 2.07, O 2.14, N 2.17, O 2.17, Hf 2.58, Hf 2.60, O 2.66", "neighbours_there_Å": "O 2.06, O 2.12, N 2.14, O 2.15, Hf 2.60", "guest_moves_Å": 0.2, "film's_largest_move_Å": 1.7, "lesser_sites_passed": 2}, {"top_eV": 2.46, "next_site_eV": 2.11, "guest_moves_Å": 3.2, "film's_largest_move_Å": 0.4, "lesser_sites_passed": 6}], "film's_bonds_changed_at_the_end": {"broken": {"Hf–N": 1, "Hf–O": 2}, "made": {"Hf–O": 2, "Hf–N": 1}}, "lasting_change_in_the_film_eV": 0.45}}, "cell 2": {"search": "9 paths that a learned potential proposed, 378 pulls and 27 bands met 142 sites and 49 converged saddles, in 14,834 force calls, of which the last 3,916 gained little or nothing.", "r²SCAN": {"lowest_site": {"film's_bonds_changed": {"broken": {"Hf–N": 2, "Hf–O": 2}, "made": {"Hf–O": 2, "Hf–N": 1}}, "guest's_Bader_charge_e": 0.24, "cell's_moment_μB": 0, "highest_filled_level": {"over_the_film's_valence_edge_eV": 1.48, "share_on_the_guest": 0.63}, "film's_strain_energy_eV": 1.95, "atoms_within_3.6_Å_of_the_guest_xyz": "N 1.69 -0.28 -1.26; O -1.91 -0.11 0.99; N 0.38 2.14 0.02; O -0.42 -2.16 0.46; O -1.22 -0.45 -2.19; Hf -0.43 -0.67 2.50; Hf -2.07 1.83 0.57; Si 0.70 2.15 1.73; Hf 1.89 1.63 -1.45; Hf -1.44 -2.31 -1.44; N -0.88 1.92 2.39; O 1.99 1.45 2.51; O 0.42 2.40 -2.63"}, "highest_top": {"distance_from_the_lowest_site_Å": 8.9, "film's_bonds_changed_since_then": {"broken": {"Hf–N": 2, "Hf–O": 3, "Si–O": 1}, "made": {"Hf–N": 2, "Hf–O": 3, "Si–O": 1}}, "guest's_Bader_charge_e": 0.3, "cell's_moment_μB": 0.0, "guest's_Hirshfeld_moment_μB": 0.02, "highest_filled_level": {"over_the_film's_valence_edge_eV": 2.01, "share_on_the_guest": 0.68}, "film's_strain_energy_eV": 1.06, "atoms_within_3.6_Å_of_the_guest_xyz": "O -0.59 -1.81 0.90; O -1.57 1.14 0.96; O 1.14 -1.08 -1.62; N 1.45 2.01 0.59; O 1.92 -0.83 1.46; Hf -1.19 2.11 -0.91; O 0.39 1.50 -2.08; Si 1.49 0.37 -2.36; Hf 1.18 1.03 2.37; Hf 0.61 -2.81 -0.57; O -0.49 -0.21 2.90; Si -1.94 0.30 2.29; Hf -2.47 -2.24 0.20; Si 2.91 1.79 -0.29; Hf 0.75 -2.06 2.77; N 2.99 0.84 -1.73; O -2.19 1.37 -2.48"}, "hops": [{"neighbours_at_the_top_Å": "N 2.04, N 2.33, Hf 2.43, N 2.53", "neighbours_there_Å": "O 2.11, N 2.21, N 2.27, O 2.44, Hf 2.59", "guest_moves_Å": 3.1, "film's_largest_move_Å": 1.7, "lesser_sites_passed": 7}, {"neighbours_at_the_top_Å": "O 2.18, O 2.20, N 2.22, O 2.36, N 2.68, Hf 2.71", "neighbours_there_Å": "O 2.10, O 2.19, O 2.24, N 2.30, Si 2.31", "guest_moves_Å": 1.7, "film's_largest_move_Å": 1.3, "lesser_sites_passed": 2}, {"neighbours_at_the_top_Å": "N 2.08, Si 2.21, O 2.51, O 2.54, O 2.54, Hf 2.80", "neighbours_there_Å": "O 2.11, N 2.15, O 2.18, O 2.18", "guest_moves_Å": 2.9, "film's_largest_move_Å": 1.0, "lesser_sites_passed": 2}, {"neighbours_there_Å": "O 2.10, O 2.12, N 2.17, O 2.27, Hf 2.43, O 2.62, Hf 2.76", "guest_moves_Å": 3.1, "film's_largest_move_Å": 1.0, "lesser_sites_passed": 5}, {"top_is": "the highest point of a pull or a band, as no saddle converged", "guest_moves_Å": 0.6, "film's_largest_move_Å": 1.1}, {"neighbours_at_the_top_Å": "N 2.06, O 2.08, O 2.19, Si 2.22, Hf 2.53, Hf 2.74", "neighbours_there_Å": "N 2.11, O 2.20, Si 2.21, O 2.21, N 2.27, Si 2.46, Hf 2.54, Hf 2.63", "guest_moves_Å": 1.0, "film's_largest_move_Å": 0.9, "lesser_sites_passed": 1}], "film's_bonds_changed_at_the_end": {"broken": {"Hf–N": 2, "Hf–O": 4, "Si–N": 1, "Si–O": 1}, "made": {"Hf–N": 2, "Hf–O": 5, "Si–O": 1}}, "lasting_change_in_the_film_eV": -0.62}}}, "doubts": ["Some of these results are doubtful; see the notes after them."], "notes_on_the_results": {"doubts": ["At the lowest site in cell 1, the program questions the state or energy in r²SCAN+rVV10 (unconfirmed_nonmagnetic_state).", "In the single step over the highest top in cell 1, one of the film's atoms moves 1.1 Å, and the guest only 0.5 Å. That may be what frees the guest, or a lower chain may avoid it."]}, "run_times": ["further relaxations at one charge, in r²SCAN at the searches' cutoff, in our DFT code, 2 runs (111 atoms): 87 to 118 s each on one H200.", "a stretch of the search for hops, in r²SCAN at the searches' cutoff, in our DFT code, 3 runs (111 atoms): 600 to 1,351 s each on one H200.", "searches for saddles and their ends with a learned potential, and not DFT, 4 runs (111 atoms): 703 to 796 s each on one shared H100.", "saddles from proposed paths, in r²SCAN at the searches' cutoff, in our DFT code, 2 runs (111 atoms): 290 to 439 s each on one H200.", "a stretch of the search for hops, in r²SCAN at the searches' cutoff, in our DFT code, 4 runs (111 atoms): 4,506 to 8,106 s each on 16 vCPUs (AMD EPYC, Intel Xeon, Intel Xeon 6975P-C).", "bands that could complete a lower chain, in r²SCAN at the searches' cutoff, in our DFT code, 3 runs (111 atoms): 53 to 78 s each on one H100.", "a stretch of the search for hops, in r²SCAN at the searches' cutoff, in our DFT code (111 atoms): 697 s on one H100.", "single points in r²SCAN, with the search for lower states, in our DFT code, 8 runs (110 to 111 atoms): 69 to 5,406 s each on 8 vCPUs (AMD EPYC, AMD EPYC 9755, Intel Xeon).", "single points in r²SCAN, then r²SCAN+rVV10, then PBEsol, with the search for lower states, in our DFT code, 6 runs (111 atoms): 498 to 3,207 s each on 8 vCPUs (AMD EPYC, Intel Xeon, Intel Xeon 6975P-C, Intel Xeon Platinum 8375C).", "single points in HSE06, then DD-PBE0, with the search for lower states, in our DFT code, 5 runs (111 atoms): 66 to 93 s each on one H100.", "relaxations of the film with the guest taken out, in r²SCAN at the searches' cutoff, in our DFT code, 2 runs (110 atoms): 197 to 909 s each on 4 vCPUs (AMD EPYC 9755, Intel Xeon).", "single points in HSE06, then DD-PBE0, with the search for lower states, in our DFT code (111 atoms): 1,564 s on 16 vCPUs (Intel Xeon 6975P-C)."]}